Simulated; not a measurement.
{"reaction": "[Fe(H₂O)₆]³⁺ + H₃SiO₄⁻ ⇌ [Fe(H₃SiO₄)(H₂O)₅]²⁺ + H₂O", "what": "Binding of H₃SiO₄⁻, to give Fe(III) with 1 × silicate, at a net charge of +2", "ligand": {"name": "silicate", "as_a_neutral_molecule": "H₄SiO₄", "SMILES_without_its_movable_protons,_and_with_its_donors_numbered": "[O-:1][Si]([O-:2])([O-:3])[O-:4]"}, "about": "An equilibrium in water at 25 °C and infinite dilution, of the sort that decides what wet etches, cleans and polishes dissolve and keep in solution. A complex here has one central atom, and is given in its lowest form found, with whatever number of bound waters that has. Ions and ligands are crossed to fill series, so many of these species would really precipitate, polymerise or react further, or form too slowly to be seen, and none of that is considered.", "series": ["Binding of H₃SiO₄⁻, to give M(III) with 1 × silicate, at a net charge of +2", "Binding of L, with a charge of −1, to give Fe(III) with 1 × L, at a net charge of +2", "Binding of H₃SiO₄⁻, to give Fe(III) with n × silicate, at a net charge of +3 − n"], "method": {"solvent": "There are two models of the water, both inside a continuum. The fuller one gives each solute 12 explicit outer waters, beyond any that are bound to its centre. The other has no outer waters. The continuum has no hydrogen bonds, and hydrates small or highly charged ions too weakly, so without outer waters a reaction that neutralises charge is often too favourable by many powers of ten.", "structures": "The learned potential OrbMol-v2, with a cheap continuum and corrections from DFT, searched the number of bound waters, the donors, the protons' places, the shape and the conformation. The lowest forms were then relaxed in B3LYP-D4 by PySCF, in C-PCM water with SMD's radii, with def2-SVP on H to F, def2-TZVP on heavier atoms (less the main groups' f functions), and diffuse functions on N, chalcogens and halogens. They were ranked by their free energy in ωB97M-V, the main method, less 8 kJ/mol for each bound water, which is our estimate of its gain from outer waters. The lowest was given outer waters, as were any close second and any likely form with one or two more bound waters, which may last only among outer ones. The lowest of those was then taken, by that method and the potential's vibrations, or by DFT's own where those were in doubt. It's used in every method. The model with no outer waters uses the form from which that cluster was begun, which needn't be its own lowest. Except under its clusters, a species is described below as it is with no outer waters.", "outer_waters": "The learned potential searched about 250 arrangements of the outer waters on that form, and B3LYP-D4 relaxed the whole of the likeliest cluster in which the solute keeps its protons and ligands. Its vibrations are from one-sided differences of DFT's forces, less the potential's estimate of their anharmonic error. A solute X has the chemical potential of X(H₂O)₁₂, less that of (H₂O)₁₂ at a twelfth of the liquid's concentration. One minimum so stands for the liquid's many arrangements. Bound waters may come off as it relaxes, which leaves more than 12 outer ones, and those further ones are subtracted at water's own chemical potential. The solute's conformation isn't searched again among the waters, so it may keep an inner hydrogen bond that they would really open. A free ligand, or an ion with only water's ligands, usually has the mean of two or three independent searches. Any CCSD(T) value with outer waters is ωB97M-V's, plus what CCSD(T) changes in the reaction without them, in which each proton is for this counted as H₃O⁺ less H₂O. There is none if a species has another form among the waters.", "free_energies": "All methods share the terms for nuclear motion: a rigid rotor with B3LYP-D4's unscaled harmonic vibrations, from differences of its forces, with Grimme's free-rotor entropy for modes under about 100 cm⁻¹. Small imaginary wavenumbers, which waters' nearly free turns often give, count as real. The terms include the spin's multiplicity and the symmetry number, which for a complex and its clusters is that of its donors on the nearest ideal polyhedron, halved if it's chiral and its ligand isn't. A linear complex has the whole molecule's, if that is larger. Other forms, conformers and orbital degeneracy aren't counted. Solutes are at 1 mol/L, and water is the pure liquid.", "stand_ins": "So it searched again, with a closed-shell element standing in for the centre, for the forms of [Fe(H₃SiO₄)(H₂O)₅]²⁺. DFT relaxed both results with the real element, and the second was taken if it was clearly lower or a new form.", "energies": "Final energies are single points by PySCF, in the def2-TZVPD basis with density fitting, in SMD's continuum of water at 25 °C, with SMD18's radii for Br and I and at least 2 Å for each metal. Elements past Kr have def2's scalar-relativistic core potentials, and there is no other relativity, no spin–orbit coupling and no counterpoise correction. The second continuum is C-PCM, with 1.2 times the van der Waals radii (1.32 Å for H, and at least 2.4 Å for metals) and no surface tensions. The values in a vacuum are on the same structures. There most ions with two or more negative charges don't bind their last electrons, which only the basis holds in. Open shells are unrestricted. Several fillings of the centre's open shell were tried where its levels lie close.", "water": "With outer waters, a water molecule's chemical potential is the step from (H₂O)₁₂ to (H₂O)₁₃, by the means of about 16 searches of each. Without them, it's that of one molecule in the continuum, at 55.34 mol/L.", "properties": "Charges, spins and Wiberg's bond orders are of ωB97M-V's orbitals in SMD, in intrinsic atomic orbitals that are built on the free atoms' Hartree–Fock orbitals. The frontier levels are that calculation's too, where the lowest empty one is often a diffuse state, and the dipole is about the centre of mass.", "tests": "Of 464 species that were searched again with twice the starts, 13 came out over 14 kJ/mol lower with outer waters, which is 2.5 powers of ten in a constant, and 13 as much higher. The largest fall was 25 kJ/mol. Of 925 searches of outer waters on ions that had several, 1 ended over 25 kJ/mol above their middle one, or the lower of two. Such a stray is left out, but wouldn't be noticed in a complex with a ligand, which nearly always has only one. In 189 reactions with no outer waters, ωB97M-V/def2-QZVPPD was 2.9 kJ/mol from the main method on average (4.2% of their free energies' mean size). In 189 reactions with no outer waters, ωB97M-V by Psi4 was 0.9 kJ/mol from the main method on average (1.3% of their free energies' mean size).", "runs": "The runs below include those on rival forms, whose warnings needn't apply to the forms that are used."}, "results": [{"model": "with 12 outer waters", "equation": "[Fe(H₂O)₆]³⁺ + H₃SiO₄⁻ ⇌ [Fe(H₃SiO₄)(H₂O)₅]²⁺ + H₂O", "known_error": "Against 553 binding constants that were measured, or follow from measured constants, ωB97M-V's values with 12 outer waters were 2.5 powers of ten off on average (50% of their mean size), with a mean error of +1.8. The other methods' average misses were: PBE0-D3(BJ) 3.3, r²SCAN-D4 2.9, CCSD(T) 2.5 (on 131). Between like-charged cases that differ only in the ion or the ligand, the 2741 changes were off by 67% of their measured mean size, and 92% of the 1754 of a power of ten or more had the right sign. Within one oxidation state, the 2708 changes were off by 67% of their measured mean size, and 92% of the 1736 of a power of ten or more had the right sign. The check of ωB97M-V, whose marks were 2 powers of ten, 50% and 85%, was missed. For the 270 with a ligand that we class, like this one, as binding by one donor, the mean error was +0.3, with a standard deviation of 1.9. For the 51 with this case's charges, the mean error was +0.3, with a standard deviation of 2.1. For the 19 with this ion, the mean error was +2.4, with a standard deviation of 4.2. For the 5 with this ligand, the mean error was −0.6, with a standard deviation of 1.7.", "scatter": "Independent searches of one solute's outer waters scatter by about 6 kJ/mol, which here is a standard deviation of about 1.3 in the value.", "log₁₀ K of binding": {"ωB97M-V": 9.0, "PBE0-D3(BJ)": 8.4, "r²SCAN-D4": 8.3}, "agreement": "The 3 methods agree in sign, and span 0.7, or 8% of ωB97M-V's value. They share the structures and the model of the water, whose errors aren't in that spread."}, {"model": "with no outer waters", "equation": "[Fe(H₂O)₆]³⁺ + H₃SiO₄⁻ ⇌ [Fe(H₃SiO₄)(H₂O)₅]²⁺ + H₂O", "known_error": "Against 553 binding constants that were measured, or follow from measured constants, ωB97M-V's values with no outer waters were 9.3 powers of ten off on average (185% of their mean size), with a mean error of +9.3. The other methods' average misses were: PBE0-D3(BJ) 10.0, r²SCAN-D4 10.1, LC-ωPBE-D3(BJ) 10.4, CCSD(T) 9.1 (on 188). Between like-charged cases that differ only in the ion or the ligand, the 2741 changes were off by 121% of their measured mean size, and 93% of the 1754 of a power of ten or more had the right sign. Within one oxidation state, the 2708 changes were off by 120% of their measured mean size, and 93% of the 1736 of a power of ten or more had the right sign. The check of ωB97M-V, whose marks were 2 powers of ten, 50% and 85%, was missed. For the 270 with a ligand that we class, like this one, as binding by one donor, the mean error was +6.9, with a standard deviation of 5.1. For the 51 with this case's charges, the mean error was +10.5, with a standard deviation of 5.4. For the 19 with this ion, the mean error was +18.2, with a standard deviation of 9.7. For the 5 with this ligand, the mean error was +8.7, with a standard deviation of 4.0.", "log₁₀ K of binding": {"ωB97M-V": 23.1, "PBE0-D3(BJ)": 24.2, "r²SCAN-D4": 24.9, "LC-ωPBE-D3(BJ)": 23.9}, "agreement": "The 4 methods agree in sign, and span 1.8, or 8% of ωB97M-V's value. They share the structures and the model of the water, whose errors aren't in that spread.", "in_another_continuum": {"ωB97M-V in C-PCM": 34.9}}], "free_energy's_parts_kJ_per_mol": {"ωB97M-V energy in a vacuum": -1505.9, "ωB97M-V SMD solvation": 1353.2, "B3LYP-D4 nuclear motion, with spin and symmetry": 20.9, "total with no outer waters": -131.9, "ωB97M-V change to the model with outer waters": 80.5, "total with 12 outer waters": -51.4}, "species": [{"species": "[Fe(H₂O)₆]³⁺", "spin": "sextet", "spins_tried": ["sextet"], "ωB97M-V_⟨S²⟩": 8.754, "coordination_number": 6, "shape": "octahedral", "bonds_to_the_centre": [{"donor": "H₂O", "B3LYP-D4_lengths_Å": [2.031, 2.032, 2.033, 2.034, 2.035, 2.036], "ωB97M-V_bond_orders": [0.27, 0.26, 0.27, 0.27, 0.27, 0.27]}], "ωB97M-V_charges_e": {"Fe": 2.03, "H₂O, on average": 0.16}, "ωB97M-V_spin_on_the_centre": 4.42, "most_positive_proton": {"on": "O", "ωB97M-V_charge_e": 0.46, "B3LYP-D4_bond_length_Å": 0.974}, "ωB97M-V_levels_eV": {"highest filled": -12.939, "lowest empty": -2.692}, "ωB97M-V_dipole_D": 3.85, "ωB97M-V_SMD_solvation_energy_kJ_per_mol": -1959.8, "B3LYP-D4_zero_point_energy_kJ_per_mol": 389.2, "symmetry_number": 24, "searched": {"relaxations by the learned potential": 264, "constitutions ranked by DFT": 7, "forms that DFT began to relax": 4}, "its_clusters_with_outer_waters": [{"hydrogen_bonds_given_to_the_outer_waters": 12, "hydrogen_bonds_taken_from_them": 2, "ωB97M-V_charge_on_them_e": 1.03, "B3LYP-D4_bonds_to_the_centre_Å": {"H₂O": [2.023, 2.024, 2.038, 2.044, 2.055, 2.057]}, "ωB97M-V_chemical_potential_less_that_with_no_outer_waters_kJ_per_mol": -102.1}, {"hydrogen_bonds_given_to_the_outer_waters": 12, "hydrogen_bonds_taken_from_them": 1, "ωB97M-V_charge_on_them_e": 1.04, "B3LYP-D4_bonds_to_the_centre_Å": {"H₂O": [2.01, 2.022, 2.025, 2.03, 2.066, 2.083]}, "ωB97M-V_chemical_potential_less_that_with_no_outer_waters_kJ_per_mol": -101.3}, {"hydrogen_bonds_given_to_the_outer_waters": 12, "hydrogen_bonds_taken_from_them": 1, "ωB97M-V_charge_on_them_e": 1.06, "B3LYP-D4_bonds_to_the_centre_Å": {"H₂O": [2.021, 2.022, 2.025, 2.046, 2.066, 2.074]}, "ωB97M-V_chemical_potential_less_that_with_no_outer_waters_kJ_per_mol": -102.6}]}, {"species": "H₃SiO₄⁻", "spin": "singlet", "the_ligands'_movable_protons_are_on": {"O": 3}, "most_positive_proton": {"on": "O", "ωB97M-V_charge_e": 0.409, "B3LYP-D4_bond_length_Å": 0.968}, "ωB97M-V_most_negative_donor's_charge_e": -1.24, "ωB97M-V_levels_eV": {"highest filled": -9.673, "lowest empty": 0.75}, "ωB97M-V_dipole_D": 2.56, "ωB97M-V_SMD_solvation_energy_kJ_per_mol": -328.1, "B3LYP-D4_zero_point_energy_kJ_per_mol": 118.1, "symmetry_number": 3, "searched": {"relaxations by the learned potential": 176, "constitutions ranked by DFT": 1, "forms that DFT began to relax": 5}, "its_clusters_with_outer_waters": [{"hydrogen_bonds_given_to_the_outer_waters": 3, "hydrogen_bonds_taken_from_them": 6, "ωB97M-V_charge_on_them_e": -0.26, "ωB97M-V_chemical_potential_less_that_with_no_outer_waters_kJ_per_mol": -28.3}, {"hydrogen_bonds_given_to_the_outer_waters": 3, "hydrogen_bonds_taken_from_them": 6, "ωB97M-V_charge_on_them_e": -0.26, "ωB97M-V_chemical_potential_less_that_with_no_outer_waters_kJ_per_mol": -24.0}, {"hydrogen_bonds_given_to_the_outer_waters": 3, "hydrogen_bonds_taken_from_them": 6, "ωB97M-V_charge_on_them_e": -0.25, "ωB97M-V_chemical_potential_less_that_with_no_outer_waters_kJ_per_mol": -29.5}]}, {"species": "[Fe(H₃SiO₄)(H₂O)₅]²⁺", "spin": "sextet", "spins_tried": ["sextet"], "ωB97M-V_⟨S²⟩": 8.756, "coordination_number": 6, "shape": "octahedral", "opposite_each_other": ["H₂O and H₂O", "H₂O and H₂O", "H₂O and O of H₃SiO₄"], "bonds_to_the_centre": [{"donor": "O of H₃SiO₄", "B3LYP-D4_lengths_Å": [1.843], "ωB97M-V_bond_orders": [0.6]}, {"donor": "H₂O", "B3LYP-D4_lengths_Å": [2.076, 2.085, 2.087, 2.1, 2.107], "ωB97M-V_bond_orders": [0.23, 0.22, 0.23, 0.23, 0.2]}], "ωB97M-V_charges_e": {"Fe": 1.95, "H₃SiO₄": -0.51, "H₂O, on average": 0.11}, "ωB97M-V_spin_on_the_centre": 4.34, "the_ligands'_movable_protons_are_on": {"O": 3}, "most_positive_proton": {"on": "O", "ωB97M-V_charge_e": 0.451, "B3LYP-D4_bond_length_Å": 0.973}, "ωB97M-V_levels_eV": {"highest filled": -11.464, "lowest empty": -1.801}, "ωB97M-V_dipole_D": 14.96, "ωB97M-V_SMD_solvation_energy_kJ_per_mol": -904.0, "B3LYP-D4_zero_point_energy_kJ_per_mol": 451.2, "symmetry_number": 4, "searched": {"relaxations by the learned potential": 880, "constitutions ranked by DFT": 58, "forms that DFT began to relax": 14}, "B3LYP-D4_harmonic_wavenumbers_cm⁻¹": "96i 44 77 89 93 108 124 138 144 157 162 167 173 190 204 209 225 246 265 271 297 309 320 334 343 357 368 374 391 401 407 411 430 536 566 570 622 625 646 761 780 790 826 830 868 904 939 983 1568 1570 1576 1578 1581 3418 3439 3722 3724 3728 3772 3778 3797 3800 3800 3803 3804 3810", "B3LYP-D4_atoms_Å": "Fe 0.000 0.000 0.000; O -0.263 -0.728 -3.508; Si 1.210 -0.926 -2.794; O 0.862 -1.077 -1.222; O 2.134 0.429 -2.883; O 2.060 -2.151 -3.442; O -1.070 1.340 1.225; O -1.153 -1.514 0.830; O 1.171 1.622 -0.594; O 1.287 -0.278 1.616; O -1.495 0.499 -1.388; H -1.559 2.060 0.791; H 1.627 -3.001 -3.616; H -1.328 0.082 -2.269; H 1.631 1.477 -1.456; H -1.353 -2.275 0.258; H 0.896 -0.591 2.450; H -2.410 0.290 -1.137; H 0.754 2.499 -0.625; H 2.458 0.780 -3.726; H -0.577 1.745 1.959; H -1.984 -1.265 1.270; H -0.347 -0.556 -4.459; H 1.870 0.467 1.845", "its_clusters_with_outer_waters": [{"hydrogen_bonds_given_to_the_outer_waters": 12, "hydrogen_bonds_taken_from_them": 4, "ωB97M-V_charge_on_them_e": 0.79, "B3LYP-D4_bonds_to_the_centre_Å": {"O of H₃SiO₄": [1.831], "H₂O": [2.06, 2.086, 2.1, 2.114, 2.122]}, "ωB97M-V_chemical_potential_less_that_with_no_outer_waters_kJ_per_mol": -57.8}], "the_first_cluster's_B3LYP-D4_atoms_Å": "Fe 0.000 0.000 0.000; O 0.265 -0.692 -3.547; Si 1.585 -1.107 -2.663; O 1.205 -0.790 -1.130; O 2.921 -0.284 -3.121; O 1.942 -2.705 -2.836; O -1.450 0.877 1.240; O -1.067 -1.809 0.243; O 0.977 1.811 -0.098; O 1.135 -0.468 1.731; O -1.190 0.565 -1.617; H -1.894 1.695 0.863; H 1.226 -3.276 -2.467; H -0.886 0.139 -2.454; H 1.927 1.729 -0.376; H -0.845 -2.520 -0.417; H 0.874 -1.343 2.120; H -2.184 0.573 -1.590; H 0.917 2.473 0.649; H 3.249 0.352 -2.439; H -1.088 1.119 2.129; H -2.047 -1.715 0.326; H 0.290 -0.689 -4.541; H 2.099 -0.562 1.475; O 3.574 -3.152 -0.441; H 2.899 -3.692 0.031; H 3.187 -3.030 -1.331; O -0.111 -3.804 -1.335; H 0.431 -4.219 -0.617; H -0.720 -4.494 -1.639; O 1.503 -4.570 0.738; H 1.607 -5.486 1.038; H 1.078 -4.081 1.484; O 0.795 3.535 1.924; H 0.494 2.909 2.622; H 0.056 4.150 1.798; O -2.790 2.881 0.150; H -2.233 3.436 -0.418; H -3.286 2.301 -0.470; O 0.398 -0.711 -6.221; H -0.274 -1.275 -6.636; H 0.265 0.164 -6.621; O 0.193 -2.884 2.455; H -0.524 -2.661 1.821; H -0.235 -3.086 3.301; O -3.841 0.754 -1.307; H -4.497 0.595 -2.002; H -3.991 0.077 -0.606; O 3.503 1.271 -0.919; H 3.698 0.562 -0.254; H 4.224 1.915 -0.850; O 0.025 1.388 3.450; H -0.129 1.175 4.383; H 0.616 0.690 3.091; O 3.646 -0.786 0.869; H 4.360 -0.839 1.522; H 3.651 -1.659 0.383; O -3.552 -0.924 0.817; H -4.156 -1.280 1.487; H -2.998 -0.253 1.269"}], "run_times": ["a search by a learned potential (OrbMol-v2, with a cheap continuum), with single points by B3LYP-D4 in C-PCM water in PySCF, 3 runs (3 to 22 atoms): 18 to 140 s each on 8 vCPUs (AMD EPYC, Intel Xeon).", "relaxation of the likeliest forms by B3LYP-D4 in C-PCM water, in PySCF (22 atoms): 554 s on 8 vCPUs (AMD EPYC).", "a search by a learned potential (OrbMol-v2, with a cheap continuum), with single points and forces by B3LYP-D4 in C-PCM water in PySCF (22 atoms): 166 s on 8 vCPUs (AMD EPYC).", "relaxation of the likeliest forms by B3LYP-D4 in C-PCM water, in PySCF, 2 runs (3 to 8 atoms): 17 to 177 s each on 4 vCPUs (AMD EPYC).", "vibrations by B3LYP-D4 in C-PCM water, in PySCF, 2 runs (3 to 8 atoms): 5 to 91 s each on 4 vCPUs (AMD EPYC).", "def2-TZVPD single points in PySCF, in four functionals in SMD water, and in ωB97M-V also in C-PCM and a vacuum, 10 runs (3 to 24 atoms): 11 to 1,326 s each on 4 vCPUs (AMD EPYC).", "vibrations by B3LYP-D4 in C-PCM water, in PySCF, 2 runs (19 to 24 atoms): 302 to 1,207 s each on 16 vCPUs (AMD EPYC, Intel Xeon).", "a search of outer waters by a learned potential (OrbMol-v2, with a cheap continuum), 7 runs (44 to 60 atoms): 609 to 1,351 s each on 32 vCPUs (AMD EPYC).", "relaxation with outer waters by B3LYP-D4 in C-PCM water, in PySCF, 6 runs (44 to 55 atoms): 348 to 1,444 s each on 16 vCPUs (AMD EPYC, Intel Xeon).", "vibrations with outer waters by B3LYP-D4 in C-PCM water, in PySCF, 17 runs (44 to 60 atoms): 1,371 to 2,750 s each on 32 vCPUs (AMD EPYC, Intel Xeon).", "def2-TZVPD single points in PySCF, in three functionals in SMD water, 6 runs (44 to 55 atoms): 546 to 1,897 s each on 16 vCPUs (AMD EPYC, Intel Xeon).", "a search by a learned potential (OrbMol-v2, with a cheap continuum), with single points by B3LYP-D4 in C-PCM water in PySCF (27 atoms): 581 s on 16 vCPUs (AMD EPYC).", "relaxation of the likeliest forms by B3LYP-D4 in C-PCM water, in PySCF, 3 runs (24 to 27 atoms): 157 to 827 s each on 16 vCPUs (AMD EPYC, Intel Xeon).", "a search by a learned potential (OrbMol-v2, with a cheap continuum), with single points and forces by B3LYP-D4 in C-PCM water in PySCF, 2 runs (27 atoms): 1,025 to 1,186 s each on 16 vCPUs (AMD EPYC, Intel Xeon).", "a search by a learned potential (OrbMol-v2, with a cheap continuum and a closed-shell stand-in for the centre), with single points and forces by B3LYP-D4 in C-PCM water in PySCF (27 atoms): 468 s on 16 vCPUs (AMD EPYC).", "def2-TZVPD single points in PySCF, in four functionals in SMD water, and in ωB97M-V also in C-PCM and a vacuum (27 atoms): 994 s on 8 vCPUs (AMD EPYC).", "relaxation with outer waters by B3LYP-D4 in C-PCM water, in PySCF (60 atoms): 1,110 s on 32 vCPUs (AMD EPYC).", "def2-TZVPD single points in PySCF, in three functionals in SMD water (60 atoms): 1,454 s on 32 vCPUs (AMD EPYC)."]}